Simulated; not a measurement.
{"formula": "ZnSnAs2", "space_group": "I-42d", "property": "the electronic and static permittivities, Born charges and optical vibrations at Γ", "method": {"name": "the dielectric response, starting from the crystal as relaxed in r²SCAN+D3", "program": "our DFT code", "as_run": ["Our DFT code calculated the response to a field and the vibrations at Γ by perturbation theory in r²SCAN+D3, for the relaxed crystal. The k-mesh may be coarse for the vibrations. It wasn't refined further, since a small error in their forces would change the static permittivity by under 4%."], "in_general": "Perturbation theory gives the electronic permittivity and, except in most magnets, the Born charges. Where it can't take the ground state's functional, another stands in. Harmonic vibrations give the ions' part. Against measurements, r²SCAN's electronic permittivity was typically 5% off (HSE06's 2%), at worst 31% high or 66% low, and the top frequency 3%. Across 120 crystals, r²SCAN's static permittivity was typically 4% off below 20, and 21% above. Our DFT code gives the electrons' response and force constants. A repeat uses VASP. Our own scripts take slopes where runs give only forces or Berry phases, impose symmetry and sum rules, find the modes, and apply Gonze and Lee's formulas.", "caveats": ["In our tests r²SCAN's ε∞ was 7% above measurement in GaAs, but 29% in Cu₂O, whose band edge has d states."]}, "caution": "Some of these results are doubtful; see the notes after them.", "structure": {"cell": {"a": 5.832, "c": 11.705}, "sites": [["Zn", "4a", 0, 0, 0], ["Sn", "4b", 0, 0, 0.5], ["As", "8d", 0.2263, 0.25, 0.125]], "relaxed_in": "r²SCAN+D3", "starting_structure": "a measured one from the Crystallography Open Database"}, "values": {"electronic_permittivity": null, "static_permittivity": null, "refractive_index": null, "birefringence": null, "lowest_optical_vibration_at_Γ_in_cm⁻¹": null, "highest_vibration_at_Γ_without_the_longitudinal_shift_in_cm⁻¹": null, "highest_vibration_at_Γ_with_the_longitudinal_shift_in_cm⁻¹": null}, "notes_on_the_results": {"notes": ["Our DFT code calculated the response to a field and the vibrations at Γ by perturbation theory in r²SCAN+D3, for the relaxed crystal. The k-mesh may be coarse for the vibrations. It wasn't refined further, since a small error in their forces would change the static permittivity by under 4%.", "This tool's values are printed only as calculated, and are too unsure to count as results. The response to a field didn't converge with the k-points. Our DFT code puts the error of ε∞ at 3.4.", "Electronic permittivity ε∞, with the ions held: 13.60 in the plane of a and b and 13.64 along c, with a mean of 13.61. Well below the gap and above the vibrations, the mean gives a refractive index of 3.690, and the birefringence is 0.005, with the higher index for a field along c. In r²SCAN+D3, whose gaps are usually too narrow, the least direct gap is only 0.41 eV, so the index and the figures that follow from it may be too large. In our tests r²SCAN's ε∞ was 7% above measurement in GaAs, but 29% in Cu₂O, whose band edge has d states.", "Born charges in e, as means over directions: Zn +1.86, Sn +2.36, As −2.11 (principal values −2.33, −2.04 and −1.95).", "Static permittivity, with the ions free and the cell held: 15.6 in the plane of a and b and 15.8 along c, with a mean of 15.7. Of the 2.06 that the ions add to the mean, 1.21 comes from the vibration at 234 cm⁻¹ (kinetic energy 56% As, 31% Sn and 14% Zn), 0.52 from that at 232 cm⁻¹ (62% As and 32% Sn) and 0.17 from that at 243 cm⁻¹ (63% As and 36% Zn). The polar vibrations' mean frequency, weighted by what each adds and taken over inverse squares, is 234 cm⁻¹. That leaves out those under 227 cm⁻¹, which together add only 0.09.", "Optical vibrations at Γ, without the longitudinal shift, in cm⁻¹: 64* (×2), 82*, 87, 92* (×2), 168* (×2), 187, 188, 194, 207, 227* (×2), 228* (×2), 232*, 234* (×2), 239, 243*. Those marked * are infrared-active. The lowest one's kinetic energy is 37% As, 33% Sn and 30% Zn, and the highest one's 63% As and 36% Zn. With the field that a long polar wave brings, the highest frequency in any direction is 254 cm⁻¹, and that vibration's kinetic energy is 53% As and 38% Zn."], "on_the_method": {"caveats": ["This tool's values are printed only as calculated, and are too unsure to count as results.", "In r²SCAN+D3, whose gaps are usually too narrow, the least direct gap is only 0.41 eV, so the index and the figures that follow from it may be too large."]}}, "run_times": {"this_calculation": ["Our DFT code, r²SCAN+D3 DFPT Γ-point phonons, permittivity and Born charges with their ground state (8 atoms, 200 k-points, 7,488-point non-uniform k-mesh for the field's response in a reduced basis): 26 min on 32 vCPUs (AMD EPYC).", "Our DFT code, r²SCAN+D3 DFPT permittivity and Born charges with their ground state (8 atoms, 800 k-points, 13,600-point non-uniform k-mesh for the field's response in a reduced basis): 55 min on 32 vCPUs (AMD EPYC).", "Together these used 43 vCPU-hours."]}}